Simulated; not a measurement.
{"title": "Si₃H₈(g) → SiH(SiH₃)₂* + H*, at two neighbouring atoms of a step's edge (bare Si and bare Si) on otherwise H-covered Si(001)-2×1 with unrebonded SB steps", "sort": "dissociative adsorption", "process": "epitaxy on Si from the vapour, or its doping, pretreatment or contamination", "equation": "Si₃H₈(g) → SiH(SiH₃)₂* + H*", "surface": "H-covered Si(001)-2×1 with unrebonded SB steps: a strip of the top layer, three dimers long, that repeats every eight surface spacings. The steps cross its dimer rows, and each atom of their edges keeps a dangling bond. Each dangling bond bears H, except at the reacting site. The site is two neighbouring atoms of a step's edge (Si and Si), which are bare. What it costs to uncover a site isn't counted. In the equation, * marks a group on the surface.", "molecules": ["trisilane"], "series": [{"series": "dissociative adsorption, as the face changes (reaction: Si₃H₈(g) → SiH(SiH₃)₂* + H*; crystal: Si; cover of the other sites: H)", "what_changes": "the face", "here": "(001)-2×1 with unrebonded SB steps, at two neighbouring atoms of a step's edge (bare Si and bare Si)"}, {"series": "dissociative adsorption, as the reaction changes (crystal: Si; face: (001)-2×1 with unrebonded SB steps; cover of the other sites: H; at two neighbouring atoms of a step's edge (bare Si and bare Si))", "what_changes": "the reaction", "here": "Si₃H₈(g) → SiH(SiH₃)₂* + H*"}], "method": {"slab": "The slab has 7 atomic layers, and was built at the bulk's r²SCAN+rVV10 lattice constants. Its lowest two layers are held, as is the underside's ending of H. The top's reconstruction and cover were chosen, and weren't tested against others. For this record DFT relaxed all but the 128 held atoms of the slab's 302 (Si₂₀₄H₉₈), in a periodic cell of 15.37 by 30.75 Å at 90° (4.73 nm²) that is 27.5 Å high.", "dft": "Plane-wave PAW DFT in our DFT code, with a cutoff of 510 eV (around which the plane waves fade out), the single k-point (0.25, 0.25), Gaussian smearing of 0.02 eV and a dipole correction. Each gas is one molecule in a box, at the same cutoff. Structures were converged on r²SCAN+rVV10's own forces, to 0.03 eV/Å unless a doubt says otherwise, by our optimiser, in which a learned potential only chooses the next point. Each energy is then a single point with a search for lower electronic states, magnetic ones included. The values in HSE06-D3(BJ), rev-vdW-DF2 and RPBE are such single points on r²SCAN+rVV10's structures, and not those methods' own minima or saddles. RPBE has no dispersion term, so can put a state that dispersion binds, as it does a large adsorbed molecule, far too high.", "search": "Paths were searched with the potential PET-MAD (PET-MAD-S 1.6, learned from r²SCAN without spin), with D3(BJ) added. From 2 choices of reacting atoms it relaxed 99 poses with the bonds half made, tried to climb from 6 of them to saddles, and drove the bonds from 10 other starts, and found 9 paths, repeats included. DFT puts this surface lowest with parallel spins on its two bare atoms, but the potential knows no spin and searched on the closed shell's structure, so a radical's route could have been missed. One of the lowest paths was then tried in DFT. Each saddle has a negative curvature in DFT, and was followed down on both sides. A lower path, or another reaction altogether, may exist. Any barrier between the gas and the path's start wasn't searched for in DFT.", "zero_point_terms": "They are harmonic, from the vibrations of 20 atoms at and around the reacting bonds, with all the others held. Each is for r²SCAN+rVV10's own states, and needn't suit a method whose value is between others.", "warnings": "The optimiser's points go through the program's interface for dynamics, which can warn of a trajectory's energy whenever the search jumps to an unrelated structure. A real change of electronic state at a given structure shows against its single point, and is then listed as a doubt."}, "known_errors": ["This sort of step missed our check against measurements. Against 3 measured activation energies of hydrides' and HCl's sticking on Si(001) and Ge(001), with zero-point terms added and the lowest of our mechanisms for each, r²SCAN+rVV10 was off by 0.33 eV on average (98% of their mean size), and too low in each. On the same structures the error was 0.26 eV (77%) in HSE06-D3(BJ), 0.21 eV (62%) in rev-vdW-DF2, 0.19 eV (57%) in RPBE. An apparent activation energy of sticking is only a rough measure of the saddle's energy from the gas.", "In 94 random steps of this kind, a second search with two to four times the tries found a path more than 0.1 eV lower, or one with no barrier, in 6, where barriers averaged 1.0 eV. Six slower ones hadn't ended, and neither search can find a mechanism that wasn't among its routes.", "On our structures, mostly of non-metals, VASP's single points repeated 133 of r²SCAN+rVV10's barriers to 0.008 eV on average (1% of their mean size), and 159 reaction energies to 0.012 eV (1%). A finer k-mesh moved such values by under 0.01 eV on average (under 1%), and by 0.17 eV at most.", "Energies are electronic ones, extrapolated to no smearing, with no zero-point, thermal or entropy terms and no spin–orbit coupling. They hold for this slab and coverage, and the slab's size wasn't varied for this case."], "doubts": ["Some of these results are doubtful; see the notes after them."], "reacting_bonds": {"site_and_mechanism": "SiH(SiH₃)₂ goes to a surface Si atom and H to the other", "bonds_to_form": ["Si303–Si27", "H312–Si28"], "bonds_to_break": ["Si303–H312"]}, "outcome": "One saddle was found on the path.", "values": [{"quantity": "barrier"}, {"quantity": "saddle's energy from the gas"}, {"quantity": "reverse barrier"}, {"quantity": "largest rise"}, {"quantity": "adsorption energy", "definition": "The energy of the path's start less that of the reactants apart. It's negative where the gas binds, before it reacts. Only places near the reacting sites were searched.", "eV": {"r²SCAN+rVV10": -0.46, "HSE06-D3(BJ)": -0.75, "rev-vdW-DF2": -0.49, "RPBE": 0.49}, "agreement": "The slab's 3 methods with dispersion agree on the sign, and span 0.29 eV, or 63% of r²SCAN+rVV10's value. RPBE, without dispersion, has the opposite sign to r²SCAN+rVV10.", "zero_point_term_to_add_eV": {"r²SCAN+rVV10": 0.03}}, {"quantity": "reaction energy", "definition": "The energy of the path's end less that of the reactants apart. It's negative where the step releases energy. The product is the minimum in which this path ends, and may not be the lowest.", "eV": {"r²SCAN+rVV10": -2.48, "HSE06-D3(BJ)": -2.8, "rev-vdW-DF2": -2.49, "RPBE": -1.4}, "agreement": "The slab's 3 methods with dispersion agree on the sign, and span 0.32 eV, or 13% of r²SCAN+rVV10's value. RPBE, without dispersion, has the same sign as r²SCAN+rVV10.", "zero_point_term_to_add_eV": {"r²SCAN+rVV10": 0.06}}, {"quantity": "reaction energy to the lowest product found", "definition": "The same equation's energy, to the lowest product of a separate search over sites and conformers, which a learned potential proposed and DFT relaxed. No path to that product was calculated. This case's series take this value. Its route or site, before it relaxed: SiH(SiH₃)₂ goes to a surface Si atom and H to the other. In it Si27 is bonded to Si303, Si3, Si59 and Si58; Si28 is bonded to H312, Si59, Si4 and Si60; Si303 is bonded to H313, Si304, Si27 and Si308; H312 is bonded to Si28.", "eV": {"r²SCAN+rVV10": -2.55, "HSE06-D3(BJ)": -2.88, "rev-vdW-DF2": -2.57, "RPBE": -1.46}, "agreement": "The slab's 3 methods with dispersion agree on the sign, and span 0.33 eV, or 13% of r²SCAN+rVV10's value. RPBE, without dispersion, has the same sign as r²SCAN+rVV10."}], "notes": ["Where two minima follow each other on the path, the saddle between them wasn't located. They can differ in conformation or in bonding.", "DFT's first path began at -0.24 eV from the reactants apart in r²SCAN+rVV10, had no saddle, and left the barrier unknown. It then tried the proposed paths that have saddles. This record gives the second path. The first's last energy is -2.48 eV.", "rev-vdW-DF2's values are less sure, since the program warned of the path's start (changed order)."], "states": {"about": "All of these are r²SCAN+rVV10's, unless a key names another method. An atom's number is its place in the cell, and a bonded neighbour is any atom within about 1.3 times the sum of the covalent radii, which at a saddle can be a mere contact. Energies count from the surface before the step, with any arriving gas far away. An imaginary wavenumber is from DFT's curvature along a direction that the optimiser's model gave, so its size is a lower limit. Stiff vibrations are the harmonic ones above 1300 cm⁻¹, of the atoms around the reacting bonds alone. Bader's charges are left out where their basins were doubtful, and on a slab with covalent bonds between like atoms, where their signs can mislead. Löwdin's are on another scale, and are too positive by the electrons that their orbitals miss, as their mean shows. Atoms' moments are Hirshfeld's. A slab's gap and edges are those of the whole thin slab at its k-points, surface states and underside included, so they aren't the material's own. Those points omit Γ, so they can overstate even the slab's gap, and serve only to compare states. Where a molecule has no bound empty level, its LUMO is a state of its box. The dipole is the whole cell's, and is positive where its positive end is on top.", "in_order": [{"state": "the surface before the step", "is": "a minimum", "stiff_vibrations_per_cm": [2158, 2165], "bonded_neighbours_Å": {"Si27": "Si59 2.32, Si3 2.34, Si58 2.35", "Si28": "Si59 2.32, Si4 2.34, Si60 2.35"}, "loewdin_charges_e": {"Si27": 0.01, "Si28": 0.01, "mean of all atoms": 0.04}, "moments_muB": {"cell": -2.0, "Si27": -0.59, "Si28": -0.59}, "gap_eV": {"r²SCAN+rVV10": 1.11, "HSE06-D3(BJ)": 1.45}, "band_edges_from_the_vacuum_eV": {"r²SCAN+rVV10": {"highest_filled": -5.06, "lowest_empty": -3.95}, "HSE06-D3(BJ)": {"highest_filled": -5.25, "lowest_empty": -3.8}}, "dipole_e_Å": 0.43}, {"state": "the arriving gas", "is": "a molecule of Si₃H₈", "lengths_Å": {"Si303–H312": 1.49}, "stiff_vibrations_per_cm": [2191, 2198, 2209, 2213, 2217, 2218, 2220, 2222], "bonded_neighbours_Å": {"Si303": "H313 1.49, H312 1.49, Si304 2.34, Si308 2.34", "H312": "Si303 1.49"}, "loewdin_charges_e": {"Si303": 0.24, "H312": -0.06, "mean of all atoms": 0.05}, "homo_lumo_gap_eV": {"r²SCAN+rVV10": 6.35, "HSE06-D3(BJ)": 6.88}}, {"state": "the path's start", "is": "a minimum", "energy_eV": -0.46, "lengths_Å": {"Si303–Si27": 3.54, "H312–Si28": 3.78, "Si303–H312": 1.49}, "bonded_neighbours_Å": {"Si27": "Si59 2.32, Si3 2.34, Si58 2.35", "Si28": "Si59 2.33, Si4 2.34, Si60 2.35", "Si303": "H313 1.49, H312 1.49, Si304 2.34, Si308 2.35", "H312": "Si303 1.49"}, "loewdin_charges_e": {"Si27": 0.01, "Si28": 0.01, "Si303": 0.21, "H312": -0.06, "mean of all atoms": 0.04}, "moments_muB": {"cell": -2.0, "Si28": -0.57, "Si27": -0.51}, "gap_eV": {"r²SCAN+rVV10": 1.03, "HSE06-D3(BJ)": 1.36}, "dipole_e_Å": 0.42}, {"state": "intermediate 1", "is": "a minimum", "energy_eV": -0.42, "lengths_Å": {"Si303–Si27": 4.43, "H312–Si28": 3.06, "Si303–H312": 1.49}}, {"state": "the saddle", "is": "a saddle", "energy_eV": 0.0, "lengths_Å": {"Si303–Si27": 4.92, "H312–Si28": 1.62, "Si303–H312": 2.0}, "angles_deg": {"H312–Si303–Si27": 50, "Si303–H312–Si28": 150}, "imaginary_wavenumber_per_cm": 379, "bonded_neighbours_Å": {"Si27": "Si59 2.33, Si3 2.34, Si58 2.35", "Si28": "H312 1.62, Si59 2.34, Si4 2.35, Si60 2.37", "Si303": "H313 1.49, Si308 2.32, Si304 2.32", "H312": "Si28 1.62"}, "loewdin_charges_e": {"Si27": 0.01, "Si28": 0.1, "Si303": 0.12, "H312": -0.07, "mean of all atoms": 0.04}, "moments_muB": {"cell": 0.0, "Si27": 0.56, "Si303": -0.46, "Si28": -0.17}, "gap_eV": {"r²SCAN+rVV10": 0.75, "HSE06-D3(BJ)": 1.06}, "dipole_e_Å": 0.44}, {"state": "intermediate 2", "is": "a minimum", "energy_eV": -2.48, "lengths_Å": {"Si303–Si27": 2.36, "H312–Si28": 1.5, "Si303–H312": 3.38}, "bonded_neighbours_Å": {"Si27": "Si3 2.34, Si59 2.34, Si303 2.36, Si58 2.39", "Si28": "H312 1.50, Si59 2.34, Si60 2.36, Si4 2.37", "Si303": "H313 1.49, Si308 2.33, Si304 2.35, Si27 2.36", "H312": "Si28 1.50"}, "loewdin_charges_e": {"Si27": 0.01, "Si28": 0.13, "Si303": 0.09, "H312": -0.06, "mean of all atoms": 0.04}, "gap_eV": {"r²SCAN+rVV10": 1.97, "HSE06-D3(BJ)": 2.43}, "dipole_e_Å": 0.4}, {"state": "the path's end", "is": "a minimum", "energy_eV": -2.48, "lengths_Å": {"Si303–Si27": 2.36, "H312–Si28": 1.5, "Si303–H312": 3.36}, "bonded_neighbours_Å": {"Si27": "Si3 2.34, Si59 2.35, Si303 2.36, Si58 2.40", "Si28": "H312 1.50, Si59 2.34, Si60 2.36, Si4 2.37", "Si303": "H313 1.49, Si308 2.33, Si304 2.35, Si27 2.36", "H312": "Si28 1.50"}, "loewdin_charges_e": {"Si27": 0.01, "Si28": 0.13, "Si303": 0.09, "H312": -0.06, "mean of all atoms": 0.04}, "gap_eV": {"r²SCAN+rVV10": 1.97, "HSE06-D3(BJ)": 2.43}, "dipole_e_Å": 0.39}]}, "structures": {"about": "Positions in Å of the reacting groups and the atoms that hold them, with the vacuum along +z. The slab is periodic in its plane, so two bonded atoms may be printed a cell apart. The minima and saddles are r²SCAN+rVV10's.", "the saddle": "Si3 8.39 15.40 15.00; Si4 10.80 15.41 14.99; Si27 7.75 13.53 13.74; Si28 11.45 13.49 13.78; Si58 5.76 13.47 12.50; Si59 9.60 13.37 12.35; Si60 13.45 13.47 12.52; Si303 11.17 11.91 16.88; Si304 13.12 13.03 17.46; H305 14.17 12.10 17.96; H306 13.65 13.69 16.23; H307 12.87 14.09 18.47; Si308 9.20 12.62 17.89; H309 8.04 12.43 16.99; H310 8.94 11.87 19.15; H311 9.32 14.07 18.21; H312 11.31 12.37 14.95; H313 11.32 10.43 16.96", "the path's end": "Si3 8.41 15.51 14.97; Si4 10.83 15.43 14.99; Si27 7.82 13.54 13.85; Si28 11.48 13.51 13.78; Si58 5.80 13.45 12.56; Si59 9.62 13.40 12.36; Si60 13.46 13.49 12.49; Si303 8.29 12.04 15.62; Si304 9.55 12.82 17.45; H305 9.37 11.77 18.50; H306 11.00 12.91 17.15; H307 9.08 14.11 18.01; Si308 6.33 11.28 16.64; H309 5.36 10.75 15.65; H310 6.64 10.22 17.64; H311 5.70 12.43 17.35; H312 11.49 12.29 14.64; H313 9.11 10.91 15.12"}, "notes_on_the_results": {"doubts": ["The total spin changes between intermediate 1 and the saddle. The crossing between the spin states wasn't calculated, and may lie higher or slow the step.", "The program warned of the electronic state or energy of the saddle (changed spin)."]}, "run_times": ["relaxations with the learned potential PET-MAD and D3(BJ) (302 atoms): 51 s on 8 vCPUs (AMD EPYC).", "r²SCAN+rVV10 relaxation in our DFT code, with the learned potential PET-MAD choosing the steps, 2 runs (302 atoms): 612 to 679 s each on 16 vCPUs (AMD EPYC).", "a run of our DFT code that needed more memory, 2 runs (302 to 313 atoms): 257 to 266 s each on 16 vCPUs (AMD EPYC, Intel Xeon Platinum 8488C).", "r²SCAN+rVV10 single point in our DFT code, with a search for lower electronic states, 16 runs (302 to 313 atoms): 372 to 1,060 s each on 32 vCPUs (AMD EPYC, AMD EPYC 9755, Intel Xeon, Intel Xeon 6975P-C).", "r²SCAN+rVV10 single point in our DFT code, with a search for lower electronic states (302 atoms): 1,069 s on 16 vCPUs (AMD EPYC).", "search for the step's paths with the learned potential PET-MAD and D3(BJ) (313 atoms): 6,742 s on 16 vCPUs (Intel Xeon).", "r²SCAN+rVV10 relaxation in our DFT code, with the learned potential PET-MAD choosing the steps, 8 runs (302 to 313 atoms): 416 to 1,082 s each on 32 vCPUs (AMD EPYC, Intel Xeon).", "r²SCAN+rVV10 relaxation of a molecule in our DFT code, with the learned potential PET-MAD choosing the steps (11 atoms): 22 s on 8 vCPUs (AMD EPYC).", "r²SCAN+rVV10 single point of a molecule in our DFT code, with a search for lower electronic states (11 atoms): 31 s on 8 vCPUs (AMD EPYC).", "a run of our DFT code that needed more memory (313 atoms): 9,666 s on 32 vCPUs (AMD EPYC).", "r²SCAN+rVV10 search for saddles and their ends in our DFT code, with the learned potential PET-MAD choosing the steps (313 atoms): 7,691 s on 60 vCPUs (Intel Xeon).", "search for the lowest product with the learned potential PET-MAD and D3(BJ) (313 atoms): 647 s on 16 vCPUs (Intel Xeon).", "rev-vdW-DF2 single point in our DFT code, with a search for lower electronic states, 2 runs (302 to 313 atoms): 247 to 526 s each on 32 vCPUs (AMD EPYC, Intel Xeon 6975P-C).", "RPBE single point in our DFT code, with a search for lower electronic states (313 atoms): 752 s on 16 vCPUs (AMD EPYC 9755).", "HSE06-D3(BJ) single point in our DFT code, with a search for lower electronic states (313 atoms): 55 s on one H100.", "ωB97M-V single point in our DFT code, with a search for lower electronic states (313 atoms): 321 s on one H100.", "rev-vdW-DF2 single point of a molecule in our DFT code, with a search for lower electronic states (11 atoms): 13 s on 8 vCPUs (AMD EPYC).", "RPBE single point of a molecule in our DFT code, with a search for lower electronic states (11 atoms): 8 s on 8 vCPUs (AMD EPYC).", "HSE06-D3(BJ) single point of a molecule in our DFT code, with a search for lower electronic states (11 atoms): 28 s on 8 vCPUs (AMD EPYC).", "RPBE single point in our DFT code, with a search for lower electronic states (302 atoms): 393 s on 32 vCPUs (Intel Xeon).", "HSE06-D3(BJ) single point in our DFT code, with a search for lower electronic states (302 atoms): 43 s on one H200.", "rev-vdW-DF2 single points on 2 structures in our DFT code, with a search for lower electronic states (313 atoms): 497 s on 32 vCPUs (AMD EPYC).", "RPBE single points on 2 structures in our DFT code, with a search for lower electronic states (313 atoms): 708 s on 32 vCPUs (AMD EPYC).", "HSE06-D3(BJ) single points on 2 structures in our DFT code, with a search for lower electronic states (313 atoms): 116 s on one H200.", "r²SCAN+rVV10 force constants by finite differences in our DFT code, 4 runs (302 to 313 atoms): 2,701 to 11,707 s each on 32 vCPUs (AMD EPYC, AMD EPYC 9755, Intel Xeon).", "r²SCAN+rVV10 force constants by finite differences in our DFT code, 3 runs (313 atoms): 5,561 to 6,517 s each on 16 vCPUs (AMD EPYC).", "r²SCAN+rVV10 force constants by finite differences in our DFT code (11 atoms): 328 s on 8 vCPUs (AMD EPYC).", "r²SCAN+rVV10 search for saddles and their ends in our DFT code, with the learned potential PET-MAD choosing the steps (313 atoms): 20,729 s on 32 vCPUs (Intel Xeon).", "rev-vdW-DF2 single points on 4 structures in our DFT code, with a search for lower electronic states (313 atoms): 3,008 s on 32 vCPUs (Intel Xeon).", "RPBE single points on 4 structures in our DFT code, with a search for lower electronic states (313 atoms): 1,230 s on 32 vCPUs (AMD EPYC).", "HSE06-D3(BJ) single points on 4 structures in our DFT code, with a search for lower electronic states (313 atoms): 224 s on one H100."]}